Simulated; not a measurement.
{"formula": "CuAu", "space_group": "C2/m", "property": "plasma frequency and Fermi velocity", "method": {"name": "r²SCAN", "program": "The DFT code and BoltzTraP2 26.3.1", "known_error": "In our tests on 28 metals, its plasma frequencies missed the measured ones by 13% in the median and were mostly too high, most of all in the magnets Fe and FeSn, at 1.7 and 2.6 times the measured."}, "notes": ["BoltzTraP2 interpolated the bands from 2620 irreducible k-points. The sums over the Fermi surface are at 300 K, without spin–orbit coupling. The plasma frequency is Drude's, unscreened. All electrons are taken to have one mean free path λ, which isn't calculated. Correlations that make electrons heavier are left out."], "caution": "The crystal's structure or ground state is in some doubt; see the notes after the results.", "values": {"plasma_frequency_eV": 7.72, "rms_fermi_velocity_1e5_m_per_s": 11.4, "resistivity_times_mean_free_path_1e-16_ohm_m2": 9.69, "lowest_plasma_frequency_eV": 6.89, "highest_plasma_frequency_eV": 8.31, "resistivity_times_mean_free_path_along_best_axis_1e-16_ohm_m2": 8.52, "resistivity_times_mean_free_path_along_worst_axis_1e-16_ohm_m2": 11.5}, "structure": {"cell": {"a": 9.441, "b": 2.792, "c": 4.582, "beta": 105.77}, "sites": [["Cu", "4i", 0.1402, 0, 0.3518], ["Au", "4i", 0.3881, 0, 0.1682]], "relaxed_in": "r²SCAN", "starting_structure": "a calculated one from the Alexandria database"}, "ground_state": {"method": "r²SCAN", "program": "dft", "energy_above_hull_meV_per_atom": 16, "magnetic_order": "none"}, "notes_on_the_results": {"notes": ["The plasma frequency is 8.31 eV at 18° from [10−1], 7.89 at 22° from [101] and 6.89 along b, with a root mean square of 7.72. On their own k-mesh, these sums have 0.25 states per eV and atom at the Fermi level.", "The resistivity times λ is 8.52 × 10⁻¹⁶ Ω m² at 19° from [10−1], 9.52 at 20° from [101] and 11.5 along b, with a harmonic mean of 9.69.", "The remaining notes are on the crystal's structure and ground state.", "The crystal lies 16 meV per atom above another structure of this formula, a measured one (COD 9004223) in space group P4/mmm."]}, "run_times": {"this_property": ["r²SCAN single point with band energies, 3 runs (4 atoms, 960 k-points): from 22 s (bands at 348 k-points) to 26 s (bands at 320 k-points) on 4 vCPUs (Intel Xeon), summing to 72 s.", "r²SCAN single point with band energies, 3 runs (4 atoms, 960 k-points): from 11 s to 15 s (both of those: bands at 1,310 k-points) on 16 vCPUs (Intel Xeon), summing to 40 s.", "BoltzTraP2, band interpolation and Boltzmann transport, 3 runs (4 atoms, 4 bands): from 9 s (348 irreducible k-points) to 46 s (2,620 irreducible k-points) on 4 vCPUs (AMD EPYC), summing to 70 s.", "Together these used 20 vCPU-minutes."]}}